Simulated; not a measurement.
{"formula": "Zr6RuTe2", "space_group": "P-62m", "property": "orbital make-up of the electronic states", "method": {"name": "r²SCAN, with Löwdin's projections of the states", "program": "our DFT code", "known_error": "In our tests on 61 crystals, our DFT code and VASP agreed within 0.05 eV on a centre and 1 point on a share nine times in ten, but another choice of orbitals often changes a share by 10 to 60% of itself, and typically moves a centre by 0.1 eV, or by 0.3 for an early metal's d and 0.7 for a metal's p."}, "notes": ["Our DFT code projects the states on free atoms' orbitals, made orthogonal by Löwdin's method, and our own script averages over energy, so counts and shares are approximate.", "A shell's centre is the mean energy of the middle 80% of its filled states, over all its element's atoms, and its marks are the means around their 10% and 90% points. Its count includes its share of the bonds, so a formally empty shell has one too.", "Energies are from the Fermi level, and states are counted down to −12 eV, or −17 for Zr 4d, Te 5s and Te 5p. A shell may have gaps between its marks, so its centre is a mean and needn't be a level. Weight in a distant band can pull a mark far out, and the centre too.", "Densities of states are of both spins, and are converged to about 5%, except beside narrow peaks and in dips. Those at the Fermi level are averaged over about 0.1 eV, so beside a steep edge they take in its tail.", "The rest of the states lies in shells that aren't named, such as most elements' outer s, or in no orbital, as between the atoms. Most metals' empty p shells aren't projected on, so their neighbours' counts and shares take in part of that weight.", "These states are calculated without spin–orbit coupling, which would split Te 5p."], "values": {"filled_shells": {"Zr 4d": {"electrons_per_atom": 3.2, "centre_eV": -1.92, "lower_mark_eV": -5.1, "upper_mark_eV": -0.3}, "Ru 4d": {"electrons_per_atom": 7.3, "centre_eV": -2.63, "lower_mark_eV": -3.3, "upper_mark_eV": -1.0}, "Te 5s": {"electrons_per_atom": 1.6, "centre_eV": -13.17, "lower_mark_eV": -13.6, "upper_mark_eV": -11.3}, "Te 5p": {"electrons_per_atom": 4.2, "centre_eV": -5.12, "lower_mark_eV": -6.3, "upper_mark_eV": -2.8}}, "states_at_the_fermi_level_per_eV_per_atom": 0.67, "mean_states_per_eV_per_atom_in_ranges_from_the_fermi_level": {"−1.5 to 0 eV": 0.91, "−0.3 to 0 eV": 0.84, "0 to 0.3 eV": 0.65, "0 to 1.5 eV": 0.84}, "shares_at_the_fermi_level_percent": {"Zr 4d": 79, "Ru 4d": 8, "Te 5p": 1, "the rest": 11}, "states_at_the_fermi_level_per_eV_per_atom_of_its_element": {"Zr 4d": 0.8, "Ru 4d": 0.48, "Te 5s": 0.009, "Te 5p": 0.045}}, "structure": {"cell": {"a": 7.881, "c": 3.629}, "sites": [["Zr", "3f", 0.4064, 0, 0], ["Zr", "3g", 0.7531, 0, 0.5], ["Ru", "1a", 0, 0, 0], ["Te", "2d", "1/3", "2/3", 0.5]], "relaxed_in": "r²SCAN", "starting_structure": "a calculated one from the Materials Cloud three-dimensional crystals database, as copied in the data set Massive Atomic Diversity"}, "ground_state": {"method": "r²SCAN", "program": "our DFT code", "energy_above_hull_meV_per_atom": 1, "magnetic_order": "none"}, "notes_on_the_results": {"notes": ["Within 1.5 eV of the Fermi level the density of states, per eV and atom and averaged over about 0.1 eV, is highest (1.46) at +1.45 eV. Within 1.5 eV of the Fermi level it is lowest (0.56) at +0.45 eV."]}, "run_times": {"this_property": ["Our DFT code, r²SCAN single point with density of states (9 atoms, 250 k-points, 1,800-point k-mesh for the density of states): 39 s on 16 vCPUs (Intel Xeon)."]}}